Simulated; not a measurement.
{"formula": "C14H12Cl2CuN4S2", "space_group": "P2_1", "property": "band gap", "method": {"name": "HSE06, without phonons or spin–orbit coupling", "program": "dft", "known_error": "In our tests on 44 magnetic insulators of 3d metals, HSE06 missed the measured gap, mostly an edge of absorption, by 0.7 eV on average, and was usually too wide."}, "notes": ["HSE06's band edges were sought on its k-mesh, at points where the ground state's bands lie at or near their edges, and where its own levels pointed to a narrower gap. So a place that symmetry doesn't fix is usually taken from those bands, and is only rough.", "Coordinates of k are in the reciprocal axes of the conventional cell.", "The remaining notes are on the crystal's structure and ground state.", "r²SCAN binds monovalent Cu in halides too weakly against divalent Cu and the metal, by 0.3 to 0.5 eV for each Cu atom in our tests against measurement. So it makes the real CuCl, CuBr and CuI unstable, and halides with less Cu too stable.", "r²SCAN+rVV10 can choose the wrong magnetic order, or give one to a crystal that really has none."], "caution": "The crystal's structure or ground state is in some doubt; see the notes after the results.", "values": {"band_gap_eV": 2.44, "gap_type": "direct", "valence_top_at": "near k = (0.38, 0, −0.15)", "conduction_bottom_at": "near k = (0.38, 0, −0.15)", "least_direct_gap_eV": 2.44, "sizes_of_the_largest_moments_within_atomic_spheres_μB": {"Cu": 0.66}}, "structure": {"cell": {"a": 6.278, "b": 12.906, "c": 9.918, "beta": 108.52}, "sites": [["Cu", "2a", 0.2419, 0.0002, 0.1136], ["C", "2a", 0.0014, 0.5988, 0.4246], ["C", "2a", 0.0228, 0.5439, 0.5485], ["C", "2a", 0.0954, 0.4347, 0.7609], ["C", "2a", 0.1378, 0.0508, 0.3804], ["C", "2a", 0.1396, 0.8176, 0.6782], ["C", "2a", 0.1607, 0.8769, 0.7985], ["C", "2a", 0.1861, 0.1615, 0.6293], ["C", "2a", 0.3011, 0.822, 0.6087], ["C", "2a", 0.3245, 0.1146, 0.4352], ["C", "2a", 0.3467, 0.1693, 0.5594], ["C", "2a", 0.3458, 0.9421, 0.8493], ["C", "2a", 0.4271, 0.5643, 0.0186], ["C", "2a", 0.4877, 0.886, 0.6587], ["C", "2a", 0.4929, 0.4458, 0.2217], ["N", "2a", 0.0895, 0.99, 0.259], ["N", "2a", 0.1788, 0.3683, 0.8672], ["N", "2a", 0.3448, 0.6335, 0.9158], ["N", "2a", 0.3899, 0.0081, 0.9655], ["H", "2a", -0.0047, 0.7672, 0.6379], ["H", "2a", 0.0356, 0.8721, 0.8524], ["H", "2a", 0.1265, 0.5924, 0.3707], ["H", "2a", 0.0755, 0.336, 0.9159], ["H", "2a", 0.2079, 0.2037, 0.7271], ["H", "2a", 0.2064, 0.6744, 0.9149], ["H", "2a", 0.2787, 0.7761, 0.5137], ["H", "2a", 0.331, 0.3354, 0.88], ["H", "2a", 0.4478, 0.1223, 0.3803], ["H", "2a", 0.3863, 0.3892, 0.3949], ["H", "2a", 0.4535, 0.666, 0.871], ["H", "2a", 0.4909, 0.219, 0.6044], ["S", "2a", 0.2327, 0.4566, 0.6349], ["S", "2a", 0.288, 0.5374, 0.1421], ["Cl", "2a", 0.1643, 0.1751, 0.0886], ["Cl", "2a", 0.3284, 0.827, 0.1475]], "relaxed_in": "r²SCAN+rVV10", "starting_structure": "a measured one from the Crystallography Open Database"}, "ground_state": {"method": "r²SCAN+rVV10", "program": "dft", "energy_above_hull_meV_per_atom": 211, "band_gap_eV": 1.13, "magnetic_order": "antiferromagnetic", "kind_of_order_is_decided_in_this_method": false}, "notes_on_the_results": {"notes": ["The valence bands are as high at the zone-boundary point k = (0.5, 0, −0.5), to within 0.01 eV.", "The conduction bands are as low at the zone-boundary point k = (0.5, 0, 0), to within 0.01 eV.", "The remaining notes are on the crystal's structure and ground state.", "Its volume ends 5% smaller than in the measured structure from which it began. The calculation leaves out thermal and zero-point expansion.", "The magnetic order is undecided, since the lowest states are too close to rank with confidence."]}, "run_times": {"this_property": ["HSE06 single point with band energies (70 atoms, 12 k-points, bands at 8 k-points, spin-polarised): 1.9 min on 32 vCPUs (AMD EPYC)."]}}